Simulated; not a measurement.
{"property": "capture of carriers at a defect's level", "host": "wurtzite GaN", "formula": "GaN", "space_group": "P6_3mc", "defect": "Ca on a site of Ga next to In on a site of Ga", "symbol": "Ca_Ga–In_Ga", "level": "(0/-1)", "series": ["Capture at the levels of Ca_Ga–In_Ga in wurtzite GaN", "Capture at the (0/-1) level of Ca_Ga in wurtzite GaN, alone and with a neighbouring defect", "Capture at the (0/-1) level of In_Ga in wurtzite GaN, alone and with a neighbouring defect"], "method": "Every value is calculated by DFT, and not measured, in our plane-wave PAW DFT code. Each is under its method's name: the screened hybrid HSE06; DD-r²SCAN, which is r²SCAN with a share of 1/ε∞ = 0.184 of unscreened exact exchange; the middle-range hybrid HISS; or plain r²SCAN, whose gap is too narrow. The cell has 156 sites, on r²SCAN's lattice, with one mean-value k-point and smooth cutoffs centred on 480 eV (HSE06 and HISS) and 510 eV (DD-r²SCAN and r²SCAN). Each charge's start came from a search of many sites, shapes and spins in r²SCAN and HSE06, on an earlier build. HSE06 relaxed those starts. To find two states that a downhill path joins, one charge's structure is then given the other charge and relaxed. Each method relaxed both states at those spins, and followed each along the line through the minima, with closed shells kept unpolarised. Lower electronic states were searched for at both minima's structures, and not at the other points. The points take a looser SCF tolerance than the default, which moved a test's energy by under 0.2 meV. Where the carrier leaves its orbital on the defect, the difference of the two curves is extended as a straight line. Levels have Kumagai and Oba's correction (Phys. Rev. B 89, 195205), and count from that method's own band edges. The ions beyond the cell are added, as a second vibration that a point charge displaces, to the relaxation energies, Huang–Rhys factors, light, barriers and cross-sections. Cross-sections follow Alkauskas, Yan and Van de Walle (Phys. Rev. B 90, 075202), on each method's anharmonic curves. All take HSE06's electron–phonon coupling with the bands within 26 meV of the edge, uncorrected for the cell's charge, and a point charge's Sommerfeld factor at HSE06's harmonic mean mass. That analysis is by our own code. There is no spin–orbit coupling, dispersion term, vibrational entropy or narrowing of the gap by vibrations.", "lab_check": {"result": "This kind missed most of the marks that were set before it was compared with measurements. Only its levels passed. The figures are HSE06's, mostly for Si, Ge and GaN, and no gate oxide or silicon nitride was checked.", "levels": "Passed in HSE06 and DD-r²SCAN, and missed in the other two. 55 of 57 were found, and missed by 0.13 eV on average (10% of the gap), and by up to 0.67. DD-r²SCAN's missed by 0.13, HISS's by 0.18 and r²SCAN's by 0.28. Differences within a host missed by 0.14 eV, which is 90% of their mean size, though those over 0.2 eV had the right sign in 93% of pairs. The only three in oxides (Ga₂O₃ and ZnO) were all about 0.4 eV too shallow (34 to 71% of their depth). HSE06's gaps of GaN and AlN are 8% too narrow, and the other hybrids' 5 to 16% too wide. Oxides' gaps may be further off.", "relaxation_energies": "Missed. 20 were too large by 0.17 eV on average (53% of the measured mean), as an offset and not a factor, and the other hybrids' were larger still. In GaN about 0.07 eV of that comes from how the measured ones are defined. Changes within a host were good to 28%, and those over 0.1 eV had the right sign in 96% of pairs. Ten phonon energies were 37% too low, largely as they leave out the ions beyond the cell.", "light": "Missed. All 16 energies were too low, by 0.45 eV on average (17%; DD-r²SCAN's missed by 12% and HISS's by 11%) and by up to 1.3 in ZnO, though changes over 0.2 eV within a host all had the right sign. Ten widths in GaN were within 11% on average, but their order was unreliable.", "cross_sections": "Missed badly. 30 of 44 got a value. The 16 that release under three times their relaxation energy were off by a median factor of 10, and by up to 10⁵. The other 14 were off by a median factor of about 6,000, and by up to 10¹⁰ or more, nearly all too low, as were all 7 at attractive centres.", "barriers": "Missed. The cross-sections' own had a value for only 11, which missed by 0.02 eV on average, or as much as their size. Of the 16 classical barriers on the curves, 8 were under 0.1 eV, and the rest were 0.12 to 2.3 eV. So a high barrier or a small cross-section here doesn't show that the real capture is slow."}, "known_error": "A random sample, of 69 levels of 25 defects, was repeated in HSE06 in a cell about twice as large, at one k-point. In gaps over 2 eV the levels moved by 0.3% of the gap on average, the relaxation energies by 1.5% of their mean and the barriers by 5% of theirs. In narrower gaps those were 1.3%, 7% and 27%, the last mostly in a few cases. Cross-sections typically moved under twofold, but at worst by over 10⁵ (in Ge). By the later, fuller set of those repeats, about one in nine distances between the minima, and one in seven Huang–Rhys factors, moved by 10% or more. Searching 26 crossings in all coordinates changed their barriers by about 20% of their mean, and lowered 5 by over 0.1 eV. In a small cell, VASP's HSE06 repeated 172 sums of the two relaxation energies to 0.3% of their mean in the wider gaps, and to 0.5% in the narrower. In one more it ended in another electronic state, and was 55% higher. A barrier that rests on an extended curve is rough. Searching 61 defects again, with three times the random moves, found a lower state at 7 of their 183 stable charges (4%).", "definitions": "Q is the mass-weighted distance along the straight line from the higher charge's minimum (x = 0) to the lower's (x = 1). A charge's relaxation energy is its energy at the other's structure above its own minimum. Its phonon energy is from the cell's curvature along Q about that minimum, and its Huang–Rhys factor counts the phonons in its relaxation. A barrier on the curves is the least classical energy at which the two states meet, with the carrier at its band's edge. Tunnelling or a crossing off the line can make a real activation energy far lower, and a repulsive centre's field adds to it. Marcus's is (released − λ)²/4λ, for the mean relaxation energy λ, where the two are within twofold. A capture is inverted if it releases more than the final charge's relaxation energy. Light's energies are vertical ones, between the level and that band's edge. They're given where they lie in the gap and both charges keep the carrier on the defect, and don't show that it glows. A width is at half height, for a Gaussian. It takes one vibration along the line for all those in the cell, and so is narrower than they would give wherever soft and stiff ones both take part. A cross-section is for direct capture by many phonons alone, into one final structure, and is the coefficient over √(3kT/m), with the density-of-states mass. It leaves out capture through excited or hydrogen-like states, other vibrations, Auger capture and light, so a real one can be far larger. The carrier is taken to be in its band, though many oxides trap holes by themselves. A host's atom between the sites, with an empty site beside it, has sometimes just swung aside by about 1 Å, with its bonds whole. A small v is a vacancy.", "notes_with_values_in_HSE06_unless_they_name_another_method": ["Some of these results are doubtful; see the notes after them."], "band_gap_eV": {"HSE06": 3.21, "DD-r²SCAN": 3.69, "HISS": 4.06, "r²SCAN": 2.36}, "level_above_valence_band_eV": {"HSE06": 0.52, "DD-r²SCAN": 0.8, "HISS": 0.88, "r²SCAN": 0.18}, "distance_between_the_minima_u½Å": {"HSE06": 1.9, "DD-r²SCAN": 1.95, "HISS": 2.0, "r²SCAN": 1.0}, "longest_move_of_an_atom_Å": {"HSE06": 0.13, "DD-r²SCAN": 0.13, "HISS": 0.12, "r²SCAN": 0.07}, "part_of_each_relaxation_energy_from_ions_beyond_the_cell_eV": 0.14, "states": [{"charge": 0, "net_spin_μB": 1, "structure_in_HSE06": "One Ca lies on a 4-fold site of Ga, with 4 N at 2.20 to 2.25 Å. One In lies on a 4-fold site of Ga, with 4 N at 2.07 to 2.12 Å. Those two atoms are 3.34 Å apart.", "relaxation_is_a_rough_one_from_an_extended_curve_in": "HSE06, DD-r²SCAN and r²SCAN", "relaxation_energy_eV": {"HSE06": 0.48, "DD-r²SCAN": 0.57, "HISS": 0.69, "r²SCAN": 0.19}, "phonon_energy_meV": {"HSE06": 30, "DD-r²SCAN": 32, "HISS": 34, "r²SCAN": 20}, "Huang_Rhys_factor": {"HSE06": 13.0, "DD-r²SCAN": 15.0, "HISS": 18.0, "r²SCAN": 3.8}}, {"charge": -1, "net_spin_μB": 0, "structure_in_HSE06": "One Ca lies on a 4-fold site of Ga, with 4 N at 2.21 to 2.23 Å. One In lies on a 4-fold site of Ga, with 4 N at 2.06 to 2.12 Å. Those two atoms are 3.28 Å apart.", "relaxation_energy_eV": {"HSE06": 0.63, "DD-r²SCAN": 0.67, "HISS": 0.75, "r²SCAN": 0.25}, "phonon_energy_meV": {"HSE06": 34, "DD-r²SCAN": 35, "HISS": 37, "r²SCAN": 30}, "Huang_Rhys_factor": {"HSE06": 16.0, "DD-r²SCAN": 17.0, "HISS": 18.0, "r²SCAN": 5.1}}], "electron_capture": {"reaction": "Ca_Ga–In_Ga(0) + e⁻ → Ca_Ga–In_Ga(-1)", "centre": "neutral", "energy_released_eV": {"HSE06": 2.7, "DD-r²SCAN": 2.89, "HISS": 3.18, "r²SCAN": 2.18}, "barrier_rests_on_an_extended_curve_in": "r²SCAN", "barrier_on_the_curves_eV": {"r²SCAN": "1.9 to over 2.5, by where the extension begins"}, "Marcus's_barrier_eV": {"HSE06": 2.06, "DD-r²SCAN": 2.08, "HISS": 2.1, "r²SCAN": "over 2.5"}, "emitted_light_eV": {"HSE06": 2.07, "DD-r²SCAN": 2.22, "HISS": 2.43, "r²SCAN": 1.93}, "its_width_at_0_K_eV": {"HSE06": 0.41, "DD-r²SCAN": 0.42, "HISS": 0.44, "r²SCAN": 0.32}, "absorbed_light_that_frees_the_carrier_eV": {"HISS": 3.87}, "doubts_on_the_cross_section": "In HSE06 the capture releases over three times its relaxation energy, where one vibration gives far too little, and other routes usually take over. The coupling along the line is very weak, as it is where symmetry forbids it, so other vibrations, or a band just past the edge, may carry the capture.", "direct_multiphonon_cross_section_at_300_K_cm²": {"HSE06": "under 1e-24", "DD-r²SCAN": "under 1e-24", "HISS": "under 1e-24"}, "in_HSE06": {"coupling_eV_per_u½Å": 0.0019, "coupling_taken_at": "Ca_Ga–In_Ga(0)", "Sommerfeld_factor_at_300_K": 1.0}}, "hole_capture": {"reaction": "Ca_Ga–In_Ga(-1) + h⁺ → Ca_Ga–In_Ga(0)", "centre": "attractive", "energy_released_eV": {"HSE06": 0.52, "DD-r²SCAN": 0.8, "HISS": 0.88, "r²SCAN": 0.18}, "barrier_rests_on_an_extended_curve_in": "HSE06, DD-r²SCAN, HISS and r²SCAN", "barrier_on_the_curves_eV": {"HSE06": 0.0, "DD-r²SCAN": 0.03, "HISS": 0.01, "r²SCAN": 0.0}, "Marcus's_barrier_eV": {"HSE06": 0.0, "DD-r²SCAN": 0.01, "HISS": 0.01, "r²SCAN": 0.0}, "emitted_light_eV": {"HISS": 0.18}, "absorbed_light_that_frees_the_carrier_eV": {"HSE06": 1.14, "DD-r²SCAN": 1.47, "HISS": 1.63, "r²SCAN": 0.43}, "doubts_on_the_cross_section": "A value over 3.2e-14 cm² passes what s-wave scattering allows at 300 K, so it only shows that the capture is very fast.", "direct_multiphonon_cross_section_at_300_K_cm²": {"HSE06": 4.1e-13, "DD-r²SCAN": 2.1e-13, "HISS": 2.8e-13, "r²SCAN": 1.6e-13}, "its_range_among_the_hybrids_in_decades": 0.3, "in_HSE06": {"coupling_eV_per_u½Å": 0.049, "coupling_taken_at": "Ca_Ga–In_Ga(0)", "Sommerfeld_factor_at_300_K": 12.0, "coefficient_at_300_K_cm³_per_s": 4.1e-06, "cross_section_cm²": {"150 K": 8.8e-13, "450 K": 2.5e-13}, "its_activation_energy_near_300_K_eV": -0.03}}, "agreement_between_methods": {"the_level_lies": {"in the gap's lower half": "HSE06, DD-r²SCAN, HISS and r²SCAN"}, "the_lower_barrier_on_the_curves_is": {"the hole's": "HSE06, DD-r²SCAN and HISS"}, "the_electron's_capture_is": {"inverted": "HSE06, DD-r²SCAN, HISS and r²SCAN"}, "the_hole's_capture_is": {"inverted": "HSE06, DD-r²SCAN and HISS", "not inverted": "r²SCAN"}, "range_of_λ_among_the_hybrids_as_percent_of_its_mean": 26}, "atoms_in_HSE06": {"orbital_that_takes_the_carrier": "By Löwdin's projections at x = 0.5 and one k-point, which can make like atoms differ, it has 59% on N7 (mostly p), 6% on N9 (mostly p) and 6% on N10 (mostly p), and 5% on the half of the atoms that is furthest from the defect.", "bonds_and_near_distances_that_change_most_Å_from_0_to_-1": ["Ga1–N7 1.985 → 1.892", "N7–Ga2 1.958 → 1.884", "Ga3–N7 1.956 → 1.882", "N8–Ca1 2.976 → 3.049", "N7–Ca1 2.254 → 2.212", "N8–Ga1 1.943 → 1.982"], "columns": "atom | place at x = 0, in Å from the defect's middle | move to x = 1, in Å | moments at x = 0 and 1, in μB | Bader charges likewise", "nearest_atoms": ["Ca1 | -0.84 0.44 -1.37 | 0.07 0.04 0.06 | 0.06 0.00 | 1.46 1.45", "In1 | 0.84 -0.44 1.37 | 0.01 -0.01 0.01 | 0.00 0.00 | 1.58 1.57", "N1 | -0.91 0.55 0.84 | 0.01 0.00 0.06 | 0.00 0.00 | -1.71 -1.71", "N2 | 2.57 0.55 0.70 | 0.00 0.00 0.00 | 0.00 0.00 | -1.67 -1.67", "N3 | 0.84 -2.44 0.70 | 0.00 0.00 0.00 | 0.00 0.00 | -1.67 -1.67", "N4 | 0.85 -0.45 3.50 | 0.00 0.00 0.01 | 0.00 0.00 | -1.67 -1.68", "N5 | -0.75 2.57 -1.92 | 0.00 0.04 -0.02 | 0.01 0.00 | -1.73 -1.74", "N6 | 1.06 -0.57 -1.89 | 0.03 -0.02 -0.02 | 0.01 0.00 | -1.74 -1.75", "N8 | -0.75 0.47 -4.35 | 0.00 0.00 -0.02 | 0.01 0.00 | -1.69 -1.70", "Ga1 | -2.39 -0.47 -3.92 | 0.00 0.00 0.11 | 0.02 0.00 | 1.67 1.68", "Ga2 | -4.07 0.51 -1.17 | 0.07 -0.06 -0.05 | 0.02 0.00 | 1.68 1.68", "Ga3 | -2.38 -2.40 -1.17 | -0.01 0.09 -0.04 | 0.02 0.00 | 1.67 1.68", "N9 | -5.58 -0.46 -1.85 | -0.02 0.01 0.01 | 0.05 0.00 | -1.66 -1.69", "N10 | -3.97 -3.24 -1.85 | 0.00 -0.02 0.01 | 0.05 0.00 | -1.67 -1.69"]}, "curves_in_HSE06": {"columns": "x | Q in u½Å | the cell's energy in eV above its own minimum, of Ca_Ga–In_Ga(0) | of Ca_Ga–In_Ga(-1). Brackets mark a point that the curve leaves out, as one charge's electrons are changing their state there or before it, and a dash one that wasn't obtained.", "points": ["-2.56 | -4.85 | 2.586 | 5.327", "-1.86 | -3.52 | 1.391 | 3.585", "-1.21 | -2.30 | 0.598 | 2.229", "-0.60 | -1.14 | 0.148 | 1.210", "0.00 | 0.00 | 0.000 | 0.485", "0.25 | 0.47 | 0.024 | 0.276", "0.50 | 0.95 | 0.094 | 0.124", "0.75 | 1.42 | 0.197 | 0.031", "1.00 | 1.90 | (0.302) | 0.000", "1.53 | 2.90 | (0.468) | 0.145", "2.07 | 3.94 | – | 0.606", "2.62 | 4.98 | – | 1.404", "3.20 | 6.07 | – | 2.602"]}, "host_crystal": {"primitive_cell_Å": ["3.1839 0.0000 0.0000", "-1.5920 2.7574 0.0000", "0.0000 0.0000 5.1846"], "supercell_matrix": [[3, -1, 1], [-2, -3, 2], [1, -2, -2]], "nearest_image_Å": 12.6, "means_over_directions_in_r²SCAN": {"optical_permittivity": 5.43, "static_permittivity": 9.95, "mean_longitudinal_optical_phonon_meV": 91}, "masses_of_one_band_and_valley_in_HSE06": {"electron": {"density_of_states": 0.2, "harmonic_mean": 0.2}, "hole": {"density_of_states": 1.4, "harmonic_mean": 0.51}}}, "notes_on_the_results": {"notes_with_values_in_HSE06_unless_they_name_another_method": ["In the search for starts this pair at -1 lay above its separated parts at every Fermi level, so there it isn't bound, and would last only while they can't move."]}, "run_times": ["HSE06 relaxation and search for lower electronic states in our DFT code, 3 runs (156 atoms): 20 to 24 s each on one H100.", "HSE06 in our DFT code: both charges' relaxations, the points of both curves, and the searches for lower electronic states (156 atoms): 168 s on one H100.", "HSE06 relaxation of the perfect supercell, and band edges in the primitive cell, in our DFT code (156 atoms): 19 s on one H200.", "HSE06 electron–phonon couplings with the band edges in our DFT code (156 atoms): 124 s on one H100.", "DD-r²SCAN in our DFT code: both charges' relaxations, the points of both curves, and the searches for lower electronic states (156 atoms): 213 s on one H100.", "DD-r²SCAN relaxation of the perfect supercell, and band edges in the primitive cell, in our DFT code (156 atoms): 17 s on one H200.", "HISS in our DFT code: both charges' relaxations, the points of both curves, and the searches for lower electronic states (156 atoms): 252 s on one H100.", "HISS relaxation of the perfect supercell, and band edges in the primitive cell, in our DFT code (156 atoms): 28 s on one H200.", "r²SCAN in our DFT code: both charges' relaxations, the points of both curves, and the searches for lower electronic states (156 atoms): 934 s on 32 vCPUs (AMD EPYC 9755).", "r²SCAN relaxation of the perfect supercell, and band edges in the primitive cell, in our DFT code (156 atoms): 12 s on one H200."]}